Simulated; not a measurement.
{"formula": "Ti4CoNi", "space_group": "F-43m", "property": "magnetic ground state among collinear orders", "method": {"name": "r²SCAN", "program": "dft", "known_error": "On metals with no moment on V to Ni or in an f shell in our tests, it told rightly whether a magnet has a net moment or is an antiferromagnet in 4 of 7, gave moments to 7 of 18 that have no magnetic order, and made weak magnets' moments several times too large. Its competing phases and elements may have used any of our builds. Put on one zero, their energies agreed within 0.13 meV per atom in nine of ten, but about one magnetic run in fifty ended in another state."}, "notes": ["The moments are spins alone, and a site's is that within a sphere whose radius is about 0.4 of its atom's shortest bond.", "A label such as Ti1 counts that element's sites, in the structure's order.", "The polarisation is averaged over about 0.1 eV.", "Moments that are too large can reverse the polarisation's sign, as they do in iron.", "r²SCAN puts the magnetic metals Cr, Fe and Co too low in energy beside many of their compounds, so one that has been made can seem unstable, most of all where that element is among its competing phases.", "In our tests r²SCAN made most magnetic metals' net moments too large, a few by over half. A weak moment can be several times too large, and even a large one may not be real."], "caution": "Some of these results are doubtful; see the notes after them.", "structure": {"cell": {"a": 11.207}, "sites": [["Ti", "16e", 0.1174, 0.1174, 0.1174], ["Ti", "24f", 0.3132, 0, 0], ["Ti", "24g", 0.5633, 0.25, 0.25], ["Co", "16e", 0.9009, 0.9009, 0.9009], ["Ni", "16e", 0.3361, 0.3361, 0.3361]], "relaxed_in": "r²SCAN", "starting_structure": "a calculated one from the Materials Project"}, "values": {"magnetic_order": "ferrimagnetic", "kind_of_order_is_decided_in_this_method": false, "net_moment_μB_per_formula_unit": 0.69, "magnetisation_T": 0.091, "site_moments_μB": {"Ti1": 0.03, "Ti2": 0.13, "Ti3": 0.16, "Co": -0.12, "Ni": 0.11}, "spin_polarisation_at_fermi_level_percent": 19, "list_of_orders": [{"order": "parallel spins on Ti3 with Co opposed", "energy_meV_per_magnetic_atom": 0}, {"order": "no moments", "energy_meV_per_magnetic_atom": 1.9}]}, "ground_state": {"method": "r²SCAN", "program": "dft", "energy_above_hull_meV_per_atom": 21}, "notes_on_the_results": {"notes": ["By their coarse meshes of k-points, the list's energies can be several meV off.", "Another structure of this formula, one from OQMD in space group P4/mmm, lies 13 meV per atom below the crystal.", "The magnetic order is undecided, since the lowest states are too close to rank with confidence. One of them has no moments, and the values are for another. Spins are opposed in all of the Co–Ti3 pairs at 2.42 Å and in none of the Ni–Ti2 pairs at 2.61 Å. DFT often gives a metal weak moments that the real one lacks, so this one's may not be real.", "No state is clearly lower than this one, of those found from ten collinear starts. The list's distances and energies, per magnetic atom, are from rougher runs with fewer k-points, on the structure relaxed from parallel spins. With the full k-points, and relaxed only where that promised a gain, the best other state whose large spins aren't parallel lies 2.0 meV per magnetic atom higher. One rougher run, whose opposed spins are slight within the atomic spheres, ended 1.1 meV per magnetic atom above parallel spins, and isn't counted among the other states. The atoms that count as magnetic here are 3/4 of the Ti, all of the Co and all of the Ni."]}}